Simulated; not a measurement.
{"property": "adsorption energy", "adsorbate": "Hacac", "adsorbate_name": "acetylacetone (enol)", "adsorbate_formula": "C5H8O2", "surface": "bare Cu(110)", "series": ["Adsorption of Hacac on bare Cu, changing the face"], "definition": "The energy of the slab with one adsorbate, less those of the relaxed clean slab and the free adsorbate, so that a negative one means binding. It has no zero-point, thermal or spin–orbit term.", "method": "Plane-wave PAW DFT, with a dipole correction and Gaussian smearing of 0.2 eV, extrapolated to none. r²SCAN+rVV10 relaxed the slabs at a cutoff of 570 eV with a shifted 2×2 mesh, and their energies are single points with a shifted 4×4 mesh. rev-vdW-DF2 and vdW-DF2 each relaxed the lowest structure and its references again, with no search of its own (so a looser form may be lower in it) and with the slab scaled to its own lattice, at 510 eV (570 for vdW-DF2). The free adsorbate is in a box, at Γ with 0.01 eV of smearing, relaxed from a conformer that the learned potential OrbMol chose. The DFT code's cutoffs are the middle of a smooth edge, and its single points have its search for lower electronic states. The slab's runs have no spin.", "slab": "The slab was cut from the bulk crystal, with 6 atomic layers. The lowest 2 are held at the bulk's places. Its cell has 72 Cu, and one adsorbate on one side, which is 0.93 per nm².", "search": "The learned potential PET-MAD with D3 and another learned potential proposed poses from 240 starts and 48 further moves. DFT took a few steps in 10 trials, and went on to relax 4. The search was for the whole molecule, and didn't look for its reactions, whose products may lie much lower. Starts were put in contact, so a barrier may lie between the gas and a structure here.", "known_errors": "Against 16 measured energies of NH₃ and small organic molecules on Cu, Ag, Au and Pt, r²SCAN+rVV10 failed our check. It missed them by 0.22 eV on average (31% of their mean), always binding too strongly, and changes between like cases by 0.22 eV (42%). The other methods' errors in the energies were 11% in rev-vdW-DF2, 34% in vdW-DF2 and 55% in RPBE (4 cases). Against the RPA on its own structures, on Cu, Ru, Mo and TiN, r²SCAN+rVV10 bound molecules more strongly by 0.42 eV on average (44%, in 38 cases), and atoms and radicals by 0.45 eV (12%, in 17). rev-vdW-DF2 did so by 21% and 13%. In 70 random cases, two searches that were at least as thorough as this one differed by over 0.05 eV in five (by up to 1.2 eV, or about 50%), and in a sixth only one of them found a minimum with the molecule whole. So a lower structure is missed in a few per cent or more. In 25 cases, 1.3 to 2 times the area moved the energy by 0.02 eV on average (1%), and 0.19 at most. On ten metallic faces two more held layers moved CO's and O's energies by 0.06 eV on average (2%), and by 0.13 at most.", "adsorption_energy_eV": {"r²SCAN+rVV10": -1.26, "rev-vdW-DF2": -0.83, "vdW-DF2": -0.64}, "agreement": "The 3 functionals agree on the sign. They span 0.62 eV, or 49% of r²SCAN+rVV10's value.", "log10_of_the_desorption_rate_per_s": {"about": "Only an estimate, which takes the binding energy for the barrier. Its prefactor of 1e16 per second is assumed, and could be off by two or three powers of ten. Each 0.1 eV of error in the energy is about another, and r²SCAN+rVV10 mostly binds too strongly, so the true rate is probably higher, and may lie outside the range. A reaction may come first.", "150 °C": {"r²SCAN+rVV10": 1, "range_over_the_functionals": [1, 8]}, "300 °C": {"r²SCAN+rVV10": 5, "range_over_the_functionals": [5, 10]}}, "in_r²SCAN+rVV10": {"geometry": {"about": "A bond here is a distance within 0.4 Å of the sum of two covalent radii, or 0.3 Å with H.", "binding": "2 of its O are each bonded to 1 Cu of the surface; 2 of its C are each bonded to 1 Cu of the surface.", "bonds_to_the_surface": {"adsorbate O (which had bonds to 1 C) to surface Cu": {"ang": [2.06], "bond_index_ICOBI": [0.14]}, "adsorbate C (which had bonds to 2 C and 1 H) to surface Cu": {"ang": [2.17], "bond_index_ICOBI": [0.14]}, "adsorbate C (which had bonds to 2 C and 1 O) to surface Cu": {"ang": [2.21], "bond_index_ICOBI": [0.2]}, "adsorbate O (which had bonds to 1 C and 1 H) to surface Cu": {"ang": [2.23], "bond_index_ICOBI": [0.08]}}, "height_of_its_lowest_O_over_the_outermost_Cu_ang": 1.95, "its_most_changed_bonds_free_and_adsorbed_ang": {"C–O": [[1.312, 1.372], [1.254, 1.28]], "C–C": [[1.376, 1.415], [1.501, 1.492], [1.486, 1.49], [1.426, 1.423]], "O–H": [[1.036, 1.0]]}, "largest_move_in_the_slab_but_for_H_ang": {"Cu": 0.13}, "shortest_distance_to_its_periodic_images_ang": 5.38}, "parts_of_the_energy_eV": {"straining_the_slab": 0.13, "straining_the_adsorbate": 0.48, "between_its_periodic_images_without_the_slab": -0.02, "joining_the_two_in_those_shapes": -1.85}, "rVV10's_term_within_the_whole_eV": -0.6, "bader_charges_e": {"net_on_the_adsorbate's_atoms": -0.37, "at_its_closest_bonds_before_and_after": {"adsorbate O (which had bonds to 1 C)": [-1.2, -1.23], "adsorbate C (which had bonds to 2 C and 1 H)": [-0.05, -0.13], "adsorbate C (which had bonds to 2 C and 1 O)": [0.68, 0.46], "adsorbate O (which had bonds to 1 C and 1 H)": [-1.2, -1.18]}}, "dipole_of_the_free_adsorbate_debye": 3.12, "work_function_clean_and_covered_eV": [4.53, 3.67], "d_band_centre_of_the_clean_site_from_the_fermi_level_eV": {"Cu": -2.44}, "other_relaxed_structures": [{"binding": "1 of its O is bonded to 1 Cu of the surface; 1 of its C is bonded to 1 Cu of the surface.", "closest_bonds": ["adsorbate O (which had bonds to 1 C) to surface Cu, 2.06 Å", "adsorbate C (which had bonds to 2 C and 1 H) to surface Cu, 2.22 Å"], "energy_from_the_same_zero_eV": -1.25}], "structure": {"about": "In Å, from the slab's nearest atom, with z along the outward normal.", "cell_ang": [[10.07, 0.0, 0.0], [0.0, 10.681, 0.0], [0.0, 0.0, 27.0]], "adsorbate": ["C -2.04 -1.25 2.61", "C -0.70 -1.73 2.16", "O 0.19 -0.86 1.86", "C -0.43 -3.12 2.12", "C 0.89 -3.64 2.01", "C 1.24 -4.99 2.53", "O 1.96 -2.78 1.99", "H -2.35 -0.36 2.03", "H -1.96 -0.92 3.66", "H -2.81 -2.01 2.54", "H -1.20 -3.81 2.43", "H 1.40 -4.92 3.61", "H 0.43 -5.71 2.33", "H 2.15 -5.37 2.07", "H 1.57 -1.87 1.88"], "nearest_atoms_of_the_slab": ["Cu 0.00 0.00 0.00", "Cu -0.08 -3.58 0.03", "Cu -2.57 0.03 -0.13", "Cu 2.48 -3.49 -0.06", "Cu 2.48 -7.12 -0.11", "Cu -0.04 -7.11 -0.11", "Cu -2.58 -3.54 -0.13", "Cu 2.52 0.03 -0.14", "Cu 1.22 -1.75 -1.29", "Cu 1.22 -5.31 -1.22", "Cu -1.30 -1.76 -1.27", "Cu -5.07 0.03 -0.10", "Cu 3.73 -5.31 -1.22", "Cu 5.00 -3.53 -0.11", "Cu 3.75 -1.75 -1.26", "Cu -3.82 -1.75 -1.25"]}}, "as_the_other_functionals_relaxed_it": {"rev-vdW-DF2": {"lattice_longer_by_percent": 1.3, "binding": "2 of its C are each bonded to 1 Cu of the surface; 1 of its O is bonded to 1 Cu of the surface.", "bond_from_its_C_to_Cu_ang": 2.25}, "vdW-DF2": {"lattice_longer_by_percent": 5.4, "binding": "1 of its O is bonded to 1 Cu of the surface.", "bond_from_its_O_to_Cu_ang": 2.22}}, "orbital_levels_from_the_vacuum_eV": {"about": "An empty level within 1.2 eV of the vacuum is left out.", "r²SCAN+rVV10": {"free_adsorbate": {"highest_filled": -6.14, "lowest_empty": -2.11}}}, "runs_below": "They are those on the slab with its adsorbate, and any that ran out of memory. The references' had like inputs, and are left out with their warnings. The first steps were stopped after six on purpose, which the DFT code can call a failure.", "run_times": ["relaxations with a learned potential, and not DFT (87 atoms): 45 s on one shared H100.", "search for poses with the learned potential PET-MAD-S 1.6.0 and D3 (87 atoms): 1,408 s on 16 vCPUs (AMD EPYC).", "r²SCAN+rVV10 first steps from several poses in the DFT code, 3 runs (87 atoms): 492 to 2,365 s each on 8 vCPUs (AMD EPYC, Intel Xeon).", "r²SCAN+rVV10 relaxation, 4 runs (87 atoms): 112 to 1,292 s each on 8 vCPUs (AMD EPYC, Intel Xeon).", "r²SCAN+rVV10 single point, 2 runs (87 atoms): 389 to 532 s each on 16 vCPUs (AMD EPYC, Intel Xeon).", "rev-vdW-DF2 relaxation (87 atoms): 617 s on 8 vCPUs (AMD EPYC).", "rev-vdW-DF2 single point (87 atoms): 99 s on 16 vCPUs (AMD EPYC).", "vdW-DF2 relaxation (87 atoms): 999 s on 8 vCPUs (AMD EPYC).", "vdW-DF2 single point (87 atoms): 148 s on 16 vCPUs (AMD EPYC)."]}